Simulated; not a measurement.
{"formula": "BaCu2F8", "space_group": "P-1", "property": "effective masses", "method": {"name": "r²SCAN without spin–orbit coupling or phonons, as the bare bands' conductivity masses, averaged over each edge's carriers at 300 K", "program": "The DFT code and BoltzTraP2 26.3.1"}, "notes": ["A carrier's mass is the harmonic mean over directions.", "The distance to the next band is the least at one k-point, among the states within 0.1 eV of the edge.", "A density-of-states mass is that of one band with both spins which would hold as many carriers.", "The moments are held in their order, which a real crystal may have lost at 300 K. Another order, even of nearly the same energy, can halve or double a heavy mass.", "Values are capped at 50 mₑ. A heavier mass is only rough, and the interpolation's noise can make it far too light.", "Coordinates of k are in the reciprocal axes of the conventional cell.", "The remaining notes are on the crystal's structure and ground state.", "r²SCAN can choose the wrong magnetic order, or give one to a crystal that really has none."], "caution": "Some of these results are doubtful; see the notes after them.", "values": {"electron_mass_mₑ": 6.1, "electron_masses_by_direction_mₑ": {"at 3° from c": 3.0, "at 5° from the normal to the bc plane": 6.3, "normal to the ac plane": "over 50"}, "electron_density_of_states_mass_mₑ": 8.3, "effective_density_of_conduction_states_at_300_K_per_cm3": 6e+20, "conduction_bottom_at": "near k = (0.32, −0.28, 0.3)", "distance_to_the_next_conduction_band_of_its_spin_eV": 0.05, "distance_to_the_conduction_bottom_of_the_other_spin_eV": "over 5", "hole_mass_mₑ": 5.2, "hole_masses_by_direction_mₑ": {"at 3° from c": 2.6, "at 9° from the normal to the ac plane": 5.7, "at 4° from the normal to the bc plane": "over 50"}, "hole_density_of_states_mass_mₑ": 6.1, "effective_density_of_valence_states_at_300_K_per_cm3": 3.8e+20, "valence_top_at": "zone-boundary point k = (0, 0.5, 0)", "distance_to_the_next_valence_band_of_its_spin_eV": 0.02, "distance_to_the_valence_top_of_the_other_spin_eV": 0.08}, "structure": {"cell": {"a": 4.654, "b": 6.188, "c": 5.861, "alpha": 75.57, "beta": 70.88, "gamma": 89.7}, "sites": [["Ba", "1a", 0, 0, 0], ["Cu", "2i", 0.4943, 0.492, 0.2539], ["F", "2i", 0.3964, 0.7887, 0.1985], ["F", "2i", 0.3857, 0.7926, 0.7049], ["F", "2i", 0.2279, 0.4198, 0.0862], ["F", "2i", 0.2287, 0.4171, 0.5974]], "relaxed_in": "r²SCAN", "starting_structure": "a calculated one from the Alexandria database"}, "ground_state": {"method": "r²SCAN", "program": "dft", "energy_above_hull_meV_per_atom": 59, "magnetic_order": "ferromagnetic", "kind_of_order_is_decided_in_this_method": false}, "notes_on_the_results": {"notes": ["Electrons, whose edge lies at a point near k = (0.32, −0.28, 0.3): 3.04 mₑ at 3° from c, 6.27 at 5° from the normal to the bc plane and 380 normal to the ac plane, with a harmonic mean of 6.11. Their density-of-states mass, that of one band with both spins which would hold as many carriers as all their valleys do, is 8.33 mₑ. At the edge's own wavevector, the next band of its spin lies 0.37 eV higher. Among the states within 0.1 eV of the edge, that vertical distance falls to about 0.05 eV. The other spin's edge lies about 6.19 eV higher.", "Holes, whose edge lies at the zone-boundary point k = (0, 0.5, 0): 2.59 mₑ at 3° from c, 5.68 at 9° from the normal to the ac plane and 100 at 4° from the normal to the bc plane, with a harmonic mean of 5.24. Their density-of-states mass, that of one band with both spins which would hold as many carriers as all their valleys do, is 6.13 mₑ. At the edge's own wavevector, the next band of its spin lies 0.32 eV lower. Among the states within 0.1 eV of the edge, that vertical distance falls to about 0.02 eV. The other spin's edge lies about 0.08 eV lower.", "The gap of these bands, 0.98 eV, is well under HSE06's, 2.92, but HSE06 can overstate the gaps of such compounds, so either may be the nearer.", "The remaining notes are on the crystal's structure and ground state.", "The crystal's relaxation moved far from the starting structure.", "The magnetic order is undecided, since the lowest states are too close to rank with confidence.", "The gap depends on the order: in r²SCAN and on the same k-points, another state, with opposed spins and no net moment, has a gap that is 0.05 eV wider.", "Without a U, the gap in r²SCAN of a compound with moments on an open d shell can be several times too narrow."], "on_the_method": {"known_error": "We have no test on magnets or on bands as narrow as its electrons' and holes', whose masses depend strongly on the functional, and whose real carriers often hop as small polarons."}}, "run_times": {"this_property": ["r²SCAN single point with band energies, 6 runs (11 atoms, 288 k-points, spin-polarised): from 13 s (bands at 1 k-point) to 52 s (bands at 320 k-points) on 16 vCPUs (Intel Xeon), summing to 3.3 min.", "BoltzTraP2, band interpolation and Boltzmann transport (11 atoms, 9 bands, 739 irreducible k-points): 14 s on 4 vCPUs (Intel Xeon).", "Together these used 54 vCPU-minutes."]}}